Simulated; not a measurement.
{"formula": "UO3", "space_group": "P2_1", "property": "relaxed structure and ground state", "method": {"name": "revPBE", "program": "dft", "in_general": "The crystal is relaxed with density functional theory in a plane-wave PAW code, using revPBE, a GGA functional, with spin. DFT starts from a learned potential's guess (PET-MAD or PET-OMat) where that lies near the starting structure, and from the starting structure too where the guess goes far. A few collinear magnetic orders are tried wherever a moment survives, and the relaxation keeps the starting symmetry unless such an order lowers it. All this is at 0 K, for perfectly ordered crystals, without zero-point energy, spin–orbit coupling, a Hubbard U or long-range dispersion forces."}, "notes": ["Uranium has no stable isotope, so this crystal is radioactive."], "structure": {"cell": {"a": 4.357, "b": 14.578, "c": 11.226, "beta": 84.33}, "sites": [["U", "2a", -0.0481, 0, -0.0341], ["U", "2a", 0.1696, 0.2193, 0.328], ["U", "2a", 0.2314, 0.2578, 0.824], ["U", "2a", 0.3387, 0.5173, 0.677], ["U", "2a", 0.5147, 0.9911, 0.7014], ["O", "2a", 0.0395, 0.3803, 0.9749], ["O", "2a", -0.001, 0.1249, 0.9271], ["O", "2a", -0.0024, 0.4798, 0.2419], ["O", "2a", 0.1938, 0.2193, 0.1688], ["O", "2a", 0.1641, 0.0534, 0.3274], ["O", "2a", 0.0731, 0.7551, 0.2708], ["O", "2a", 0.1269, 0.23, 0.4866], ["O", "2a", 0.3946, 0.4994, 0.4962], ["O", "2a", 0.3779, 0.3836, 0.718], ["O", "2a", 0.3396, 0.6611, 0.6622], ["O", "2a", 0.465, 0.1188, 0.7148], ["O", "2a", 0.5324, 0.8613, 0.6846], ["O", "2a", 0.2598, 0.5373, 0.8568], ["O", "2a", 0.4798, 0.7566, 0.0745], ["O", "2a", 0.474, 0.9877, 0.903]], "relaxed_in": "revPBE", "starting_structure": "a calculated one from the Materials Project", "before_relaxation": {"space_group": "P2_1", "cell": {"a": 4.075, "b": 14.51, "c": 10.486, "beta": 97.48}, "sites": [["U", "2a", 0.0026, 0, 0.0014], ["U", "2a", 0.1602, 0.2358, 0.343], ["U", "2a", 0.2017, 0.252, 0.8015], ["U", "2a", 0.3447, 0.516, 0.6656], ["U", "2a", 0.3854, 0.9759, 0.6992], ["O", "2a", 0.0043, 0.3843, 0.9243], ["O", "2a", 0.0177, 0.1187, 0.939], ["O", "2a", 0.0927, 0.455, 0.2278], ["O", "2a", 0.0971, 0.2404, 0.1706], ["O", "2a", 0.1527, 0.0534, 0.3279], ["O", "2a", 0.1982, 0.7441, 0.2976], ["O", "2a", 0.2248, 0.2359, 0.516], ["O", "2a", 0.2964, 0.496, 0.472], ["O", "2a", 0.3094, 0.3791, 0.7009], ["O", "2a", 0.3385, 0.6628, 0.6505], ["O", "2a", 0.3519, 0.1046, 0.7177], ["O", "2a", 0.3561, 0.8448, 0.6577], ["O", "2a", 0.4229, 0.5304, 0.8604], ["O", "2a", 0.4525, 0.7546, 0.0733], ["O", "2a", 0.4613, 0.9755, 0.9102]]}}, "values": {"volume_Å3_per_atom": 17.74, "density_g_per_cm3": 6.69, "formation_energy_eV_per_atom": -2.856, "band_gap_eV": 1.63, "least_direct_gap_eV": 1.64, "magnetic_order": "none"}, "notes_on_the_results": {"notes": ["Relaxed UO₃: space group P2_1, 40 atoms in the primitive cell, 17.74 Å³ per atom, 6.69 g/cm³", "Neighbours: U1 and U5 have 6 O (2 at 1.87 to 1.90 and 4 at 2.18 to 2.34 Å, the nearest two 169 to 175° apart). U2 has 6 O (2 at 1.78 and 4 at 2.31 to 2.44 Å, the nearest two 174° apart). U3 has 6 O (2 at 1.78 and 4 at 2.25 to 2.55 Å, the nearest two 176° apart) [2 more O at 3.11 to 3.19 Å]. U4 has 6 O at 2.01 to 2.26 Å [UO₆ octahedron, uneven bonds, angles 76 to 110°]. O1, O2, O11 and O12 have 2 U (1 at 1.87 to 1.90 and 1 at 2.43 to 2.55 Å) (150 to 156° apart). O3, O5 and O15 have 3 U at 2.23 to 2.42 Å. O4, O6, O7 and O14 have 1 U at 1.78 Å. O8, O9 and O13 have 2 U at 2.01 to 2.25 Å (152 to 175° apart). O10 has 3 U (1 at 2.10, 1 at 2.31 and 1 at 2.37 Å). The shortest U–U distance is 3.64 Å.", "The strongest bonds, judged by their lengths, form a three-dimensional network, which would be layers without the U–O bonds of 2.43 Å or more.", "DFT ends in this structure both from the starting structure and from a learned potential's guess.", "Formation energy: −2.856 eV per atom, from α-U (space group Cmcm) and O₂ molecules.", "Magnetism: no moments survive from a start with parallel spins.", "Band gap (revPBE): 1.63 eV, indirect, from Γ to the zone-boundary point k = (0, 0, 0.5). At their nearest, the two edges' k-points lie 0.28 Å⁻¹ apart. The least direct gap is 1.64 eV, at the zone-boundary point k = (0, 0, 0.5). Spin–orbit coupling, which is left out, may narrow this gap, as it does those of UO₃'s forms by 0.4 to 1.0 eV (Wei et al., 2025). Here k is in the reciprocal axes of the conventional cell."]}, "run_times": {"this_calculation": ["The learned potential PET-OMat, first guess at the structure, which DFT may not use (40 atoms): 12 s on 4 vCPUs (Intel Xeon).", "revPBE single point, 3 runs (40 atoms): from 26 s (56 k-points) to 60 s (20 k-points, spin-polarised) on 16 vCPUs (AMD EPYC), summing to 2.4 min.", "revPBE relaxation, 4 runs (40 atoms): from 21 s (10 k-points, 2 steps) to 6.8 min (12 k-points, 26 steps) on 16 vCPUs, summing to 14 min.", "revPBE single point with band energies, 2 runs (40 atoms, 20 k-points): 52 s (bands at 12 k-points) and 1.9 min (bands at 44 k-points) on 16 vCPUs (Intel Xeon).", "Together these used 5.1 vCPU-hours."]}}